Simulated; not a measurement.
{"formula": "Ba3RhIn2", "space_group": "C2/c", "property": "plasma frequency and Fermi velocity", "method": {"name": "r²SCAN", "program": "The DFT code and BoltzTraP2 26.3.1", "known_error": "In our tests on 28 metals, its plasma frequencies missed the measured ones by 13% in the median and were mostly too high, most of all in the magnets Fe and FeSn, at 1.7 and 2.6 times the measured."}, "notes": ["BoltzTraP2 interpolated the bands from 927 irreducible k-points. The sums over the Fermi surface are at 300 K, without spin–orbit coupling. The plasma frequency is Drude's, unscreened. All electrons are taken to have one mean free path λ, which isn't calculated. Correlations that make electrons heavier are left out."], "structure": {"cell": {"a": 11.475, "b": 10.001, "c": 8.322, "beta": 105.99}, "sites": [["Ba", "4e", 0, 0.0702, 0.25], ["Ba", "8f", 0.1557, 0.4096, 0.9951], ["Rh", "4e", 0, 0.7665, 0.25], ["In", "8f", 0.1835, 0.2404, 0.6166]], "relaxed_in": "r²SCAN", "starting_structure": "a calculated one from the Alexandria database"}, "values": {"plasma_frequency_eV": 2.09, "rms_fermi_velocity_1e5_m_per_s": 3.21, "resistivity_times_mean_free_path_1e-16_ohm_m2": 38.8, "lowest_plasma_frequency_eV": 1.24, "highest_plasma_frequency_eV": 2.94, "resistivity_times_mean_free_path_along_best_axis_1e-16_ohm_m2": 22.2, "resistivity_times_mean_free_path_along_worst_axis_1e-16_ohm_m2": 86.1}, "ground_state": {"method": "r²SCAN", "program": "dft", "energy_above_hull_meV_per_atom": 37, "magnetic_order": "none"}, "notes_on_the_results": {"notes": ["The plasma frequency is 2.94 eV at 8° from [10−1], 1.70 along b and 1.24 at 10° from [101], with a root mean square of 2.09. On their own k-mesh, these sums have 0.62 states per eV and atom at the Fermi level.", "The resistivity times λ is 22.2 × 10⁻¹⁶ Ω m² at 8° from [10−1], 48.3 along b and 86.1 at 11° from [101], with a harmonic mean of 38.8."]}, "run_times": {"this_property": ["r²SCAN single point with band energies, 7 runs (12 atoms, 100 k-points): from 14 s (bands at 48 k-points) to 80 s (bands at 927 k-points) on 16 vCPUs (AMD EPYC), summing to 4.7 min.", "BoltzTraP2, band interpolation and Boltzmann transport, 4 runs (12 atoms, 6 bands): from 3 s (140 irreducible k-points) to 6 s (927 irreducible k-points) on 4 vCPUs (AMD EPYC), summing to 17 s.", "Together these used 76 vCPU-minutes."]}}